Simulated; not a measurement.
{"series": "Hf0.5Zr0.5O2 with n Ba on cation sites and n anion vacancies, in a cell of 32 formula units, as a (001) film at -2% strain", "what_changes": "the number n", "about": "These values are gathered from the members' own records, and the series may have further members that aren't given here. A pair of members is compared in the methods that have both. The methods disagree on it if two put it in opposite orders, each by more than any stated margin, and it's otherwise too close to tell if one is within that margin. Signs are counted likewise. A percentage is null where the mean size is within the margin. Agreement between methods doesn't show that they're right.", "quantities": [{"quantity": "the monoclinic (P2₁/c) phase's energy over that of the polar phase in the film's named orientation, in meV per formula unit", "methods_and_checks": ["DFT, from structures that the learned potential PET-MAD proposed. Each semilocal functional has its own relaxations, and any other method is a single point on those of r²SCAN+rVV10. A film is a bulk cell, strained from its own composition's stress-free polar phase. This phase takes its lowest orientation on that plane in r²SCAN+rVV10, while the polar one that it's set against isn't turned. The other methods mostly keep that orientation, which needn't be their lowest. The nearest checks against measurements follow, for r²SCAN+rVV10. The tetragonal phase's energy over the monoclinic's at 0 K, against the heats of that change in hot HfO2 and ZrO2: 28% too high on 2 values (mark 30%); the change is 98% off. This missed our marks. Whether the dopants with which one lab found a high remanent polarisation (Y, La, Sr, Ba, Nd, Sm and Er) favour polar over monoclinic HfO2, at 6.25%, more than those with a low one (Al, Ga, In, Mg, Co and Ni): 42 of 42 pairs go the right way. This met our marks. The order within either group wasn't tested. Which way HfO2's phases move with more Y, Sr, Ba, Mg or Ce, against experiment: 5 of 6 go the right way. This met our marks. The wrong one is Mg's."], "members": [{"member": "n = 0 (Hf16Zr16O64)", "r²SCAN+rVV10": -31.1, "r²SCAN": -46.6, "PBEsol": -46.8, "LDA": -34.3, "HSE06": -52.9}, {"member": "n = 1 (Zr16Hf15BaO63)", "r²SCAN+rVV10": -15.4, "r²SCAN": -29.6, "PBEsol": -29.4, "LDA": -17.1, "HSE06": -35.9}, {"member": "n = 2 (Hf15Zr15Ba2O62)", "r²SCAN": -20.0, "PBEsol": -20.0, "LDA": -8.8, "HSE06": -25.7}]}, {"quantity": "the tetragonal (P4₂/nmc) phase's energy over that of the polar phase in the film's named orientation, in meV per formula unit", "methods_and_checks": ["DFT, from structures that the learned potential PET-MAD proposed. Each semilocal functional has its own relaxations, and any other method is a single point on those of r²SCAN+rVV10. A film is a bulk cell, strained from its own composition's stress-free polar phase. This phase takes its lowest orientation on that plane in r²SCAN+rVV10, while the polar one that it's set against isn't turned. The other methods mostly keep that orientation, which needn't be their lowest. The nearest checks against measurements follow, for r²SCAN+rVV10. The tetragonal phase's energy over the monoclinic's at 0 K, against the heats of that change in hot HfO2 and ZrO2: 28% too high on 2 values (mark 30%); the change is 98% off. This missed our marks. Whether the dopants with which one lab found a high remanent polarisation (Y, La, Sr, Ba, Nd, Sm and Er) favour polar over monoclinic HfO2, at 6.25%, more than those with a low one (Al, Ga, In, Mg, Co and Ni): 42 of 42 pairs go the right way. This met our marks. The order within either group wasn't tested. Which way HfO2's phases move with more Y, Sr, Ba, Mg or Ce, against experiment: 5 of 6 go the right way. This met our marks. The wrong one is Mg's."], "members": [{"member": "n = 0 (Hf16Zr16O64)", "r²SCAN+rVV10": 46.1, "r²SCAN": 49.9, "PBEsol": 42.4, "LDA": 29.5, "HSE06": 43.1}, {"member": "n = 1 (Zr16Hf15BaO63)", "note": "Its own record lists a doubt. The cell that is listed as tetragonal is so only on average. It has distorted with the cell's own period, and only 52% of the Hf and Zr that could have eight bonds keep them. An undistorted tetragonal phase would lie higher.", "r²SCAN+rVV10": 42.2, "r²SCAN": 43.7, "PBEsol": 35.0, "LDA": 25.0, "HSE06": 36.8}, {"member": "n = 2 (Hf15Zr15Ba2O62)", "note": "Its own record lists a doubt. The cell that is listed as tetragonal is so only on average. It has distorted with the cell's own period, and only 36% of the Hf and Zr that could have eight bonds keep them. An undistorted tetragonal phase would lie higher.", "r²SCAN": 2.5, "PBEsol": -4.3, "LDA": -9.8, "HSE06": -6.0}]}, {"quantity": "the best-oriented polar phase's energy over that of the polar phase in the film's named orientation, in meV per formula unit", "methods_and_checks": ["DFT, from structures that the learned potential PET-MAD proposed. Each semilocal functional has its own relaxations, and any other method is a single point on those of r²SCAN+rVV10. A film is a bulk cell, strained from its own composition's stress-free polar phase. This phase takes its lowest orientation on that plane in r²SCAN+rVV10, while the polar one that it's set against isn't turned. The other methods mostly keep that orientation, which needn't be their lowest. The nearest checks against measurements follow, for r²SCAN+rVV10. The tetragonal phase's energy over the monoclinic's at 0 K, against the heats of that change in hot HfO2 and ZrO2: 28% too high on 2 values (mark 30%); the change is 98% off. This missed our marks. Whether the dopants with which one lab found a high remanent polarisation (Y, La, Sr, Ba, Nd, Sm and Er) favour polar over monoclinic HfO2, at 6.25%, more than those with a low one (Al, Ga, In, Mg, Co and Ni): 42 of 42 pairs go the right way. This met our marks. The order within either group wasn't tested. Which way HfO2's phases move with more Y, Sr, Ba, Mg or Ce, against experiment: 5 of 6 go the right way. This met our marks. The wrong one is Mg's."], "members": [{"member": "n = 0 (Hf16Zr16O64)", "r²SCAN+rVV10": -23.7, "r²SCAN": -22.2, "PBEsol": -22.6, "LDA": -24.2, "HSE06": -27.1}, {"member": "n = 1 (Zr16Hf15BaO63)", "r²SCAN+rVV10": -22.7, "r²SCAN": -21.7, "PBEsol": -22.2, "LDA": -23.4, "HSE06": -26.4}, {"member": "n = 2 (Hf15Zr15Ba2O62)", "r²SCAN+rVV10": -22.2, "r²SCAN": -21.4, "PBEsol": -21.5, "LDA": -22.6, "HSE06": -26.3}], "agreement": {"margin": 2.0, "all methods": {"on_each_member's_sign": {"agree": 3, "disagree": 0}, "on_each_pair's_order": {"agree": 0, "disagree": 0, "too_close_to_tell": 3}}, "r²SCAN against r²SCAN+rVV10": {"on_each_member's_sign": {"agree": 3, "disagree": 0}, "on_each_pair's_order": {"agree": 0, "disagree": 0, "too_close_to_tell": 3}, "mean_difference": 1.1, "mean_absolute_difference_as_percent_of_the_mean_size": 4.8, "mean_absolute_difference_in_changes_between_members_as_percent_of_their_mean_size": null}, "PBEsol against r²SCAN+rVV10": {"on_each_member's_sign": {"agree": 3, "disagree": 0}, "on_each_pair's_order": {"agree": 0, "disagree": 0, "too_close_to_tell": 3}, "mean_difference": 0.767, "mean_absolute_difference_as_percent_of_the_mean_size": 3.4, "mean_absolute_difference_in_changes_between_members_as_percent_of_their_mean_size": null}, "LDA against r²SCAN+rVV10": {"on_each_member's_sign": {"agree": 3, "disagree": 0}, "on_each_pair's_order": {"agree": 0, "disagree": 0, "too_close_to_tell": 3}, "mean_difference": -0.533, "mean_absolute_difference_as_percent_of_the_mean_size": 2.3, "mean_absolute_difference_in_changes_between_members_as_percent_of_their_mean_size": null}, "HSE06 against r²SCAN+rVV10": {"on_each_member's_sign": {"agree": 3, "disagree": 0}, "on_each_pair's_order": {"agree": 0, "disagree": 0, "too_close_to_tell": 3}, "mean_difference": -3.73, "mean_absolute_difference_as_percent_of_the_mean_size": 16.3, "mean_absolute_difference_in_changes_between_members_as_percent_of_their_mean_size": null}}}, {"quantity": "the polar phase's gap, in eV", "methods_and_checks": ["DFT, from structures that the learned potential PET-MAD proposed. Each semilocal functional has its own relaxations, and any other method is a single point on those of r²SCAN+rVV10. A film is a bulk cell, strained from its own composition's stress-free polar phase. The gap counts a defect's level. The nearest checks against measurements follow. The HSE06 gap, against a film of Hf0.5Zr0.5O2: 6% too high on 1 value (mark 10%). This met our marks."], "members": [{"member": "n = 0 (Hf16Zr16O64)", "r²SCAN+rVV10": 4.58, "r²SCAN": 4.58, "PBEsol": 4.02, "LDA": 4.03, "HSE06": 5.72}, {"member": "n = 1 (Zr16Hf15BaO63)", "r²SCAN+rVV10": 4.39, "r²SCAN": 4.4, "PBEsol": 3.85, "LDA": 3.85, "HSE06": 5.48}, {"member": "n = 2 (Hf15Zr15Ba2O62)", "r²SCAN+rVV10": 4.3, "r²SCAN": 4.33, "PBEsol": 3.77, "LDA": 3.75, "HSE06": 5.39}], "agreement": {"margin": 0.03, "all methods": {"on_each_member's_sign": {"agree": 3, "disagree": 0}, "on_each_pair's_order": {"agree": 3, "disagree": 0}}, "r²SCAN against r²SCAN+rVV10": {"on_each_member's_sign": {"agree": 3, "disagree": 0}, "on_each_pair's_order": {"agree": 3, "disagree": 0}, "mean_difference": 0.0133, "mean_absolute_difference_as_percent_of_the_mean_size": 0.3, "mean_absolute_difference_in_changes_between_members_as_percent_of_their_mean_size": 10.7}, "PBEsol against r²SCAN+rVV10": {"on_each_member's_sign": {"agree": 3, "disagree": 0}, "on_each_pair's_order": {"agree": 3, "disagree": 0}, "mean_difference": -0.543, "mean_absolute_difference_as_percent_of_the_mean_size": 12.3, "mean_absolute_difference_in_changes_between_members_as_percent_of_their_mean_size": 10.7}, "LDA against r²SCAN+rVV10": {"on_each_member's_sign": {"agree": 3, "disagree": 0}, "on_each_pair's_order": {"agree": 3, "disagree": 0}, "mean_difference": -0.547, "mean_absolute_difference_as_percent_of_the_mean_size": 12.4, "mean_absolute_difference_in_changes_between_members_as_percent_of_their_mean_size": 3.6}, "HSE06 against r²SCAN+rVV10": {"on_each_member's_sign": {"agree": 3, "disagree": 0}, "on_each_pair's_order": {"agree": 3, "disagree": 0}, "mean_difference": 1.11, "mean_absolute_difference_as_percent_of_the_mean_size": 25.0, "mean_absolute_difference_in_changes_between_members_as_percent_of_their_mean_size": 17.9}}}, {"quantity": "the barrier to uniform reversal across the cation planes, in meV per formula unit", "methods_and_checks": ["DFT, from structures that the learned potential PET-MAD proposed. Each semilocal functional has its own relaxations, and any other method is a single point on those of r²SCAN+rVV10. A film is a bulk cell, strained from its own composition's stress-free polar phase. A barrier is its top over the starting state, so it leaves out the larger climb from any lower structure on the way. Barriers have no measured values. The nearest checks against measurements follow, for r²SCAN+rVV10. The steepest slope of a uniform reversal's energy against its polarisation, on the route where it's least, against the coercive fields along c of (111) HfO2 films with Ce, Y or Zr: 7.7 times as large on 5 values (mark 50%). This missed our marks. Films switch by nuclei and moving walls."], "members": [{"member": "n = 0 (Hf16Zr16O64)", "note": "Its own record lists a doubt. In LDA the band across the cation planes settled on another way than in r²SCAN+rVV10, so its top (129.6 meV per formula unit) isn't counted as this route's barrier.", "r²SCAN+rVV10": 143.3, "r²SCAN": 152.4, "PBEsol": 148.5, "HSE06": 170.1}, {"member": "n = 1 (Zr16Hf15BaO63)", "r²SCAN+rVV10": 124.4, "r²SCAN": 133.8, "PBEsol": 123.9, "LDA": 123.4, "HSE06": 144.9}, {"member": "n = 2 (Hf15Zr15Ba2O62)", "r²SCAN+rVV10": 114.3, "r²SCAN": 119.6, "PBEsol": 114.6, "LDA": 118.2, "HSE06": 128.7}], "agreement": {"margin": 2.0, "all methods": {"on_each_member's_sign": {"agree": 3, "disagree": 0}, "on_each_pair's_order": {"agree": 3, "disagree": 0}}, "r²SCAN against r²SCAN+rVV10": {"on_each_member's_sign": {"agree": 3, "disagree": 0}, "on_each_pair's_order": {"agree": 3, "disagree": 0}, "mean_difference": 7.93, "mean_absolute_difference_as_percent_of_the_mean_size": 6.2, "mean_absolute_difference_in_changes_between_members_as_percent_of_their_mean_size": 14.1}, "PBEsol against r²SCAN+rVV10": {"on_each_member's_sign": {"agree": 3, "disagree": 0}, "on_each_pair's_order": {"agree": 3, "disagree": 0}, "mean_difference": 1.67, "mean_absolute_difference_as_percent_of_the_mean_size": 1.6, "mean_absolute_difference_in_changes_between_members_as_percent_of_their_mean_size": 19.7}, "HSE06 against r²SCAN+rVV10": {"on_each_member's_sign": {"agree": 3, "disagree": 0}, "on_each_pair's_order": {"agree": 3, "disagree": 0}, "mean_difference": 20.6, "mean_absolute_difference_as_percent_of_the_mean_size": 16.2, "mean_absolute_difference_in_changes_between_members_as_percent_of_their_mean_size": 42.8}, "LDA against r²SCAN+rVV10": {"on_each_member's_sign": {"agree": 2, "disagree": 0}, "on_each_pair's_order": {"agree": 1, "disagree": 0}, "mean_difference": 1.45, "mean_absolute_difference_as_percent_of_the_mean_size": 2.1, "mean_absolute_difference_in_changes_between_members_as_percent_of_their_mean_size": 48.5}}}, {"quantity": "the barrier on the lowest free path found, in meV per formula unit", "methods_and_checks": ["DFT, from structures that the learned potential PET-MAD proposed. Each semilocal functional has its own relaxations, and any other method is a single point on those of r²SCAN+rVV10. A film is a bulk cell, strained from its own composition's stress-free polar phase. A barrier is its top over the starting state, so it leaves out the larger climb from any lower structure on the way. On a free path the rows of atoms needn't reverse in step, so its barrier depends on the cell's size. The main method is r²SCAN+rVV10. The other methods have only the saddle that is highest in the main one. Barriers have no measured values. The nearest checks against measurements follow, for r²SCAN+rVV10. The steepest slope of a uniform reversal's energy against its polarisation, on the route where it's least, against the coercive fields along c of (111) HfO2 films with Ce, Y or Zr: 7.7 times as large on 5 values (mark 50%). This missed our marks. Films switch by nuclei and moving walls."], "members": [{"member": "n = 0 (Hf16Zr16O64)", "note": "Its own record lists a doubt. In PET-MAD the free path passes through a structure 44 meV per formula unit below both polar states. The barrier that is given counts from the start, and the climb out of that structure is larger.", "r²SCAN+rVV10": 30.4, "r²SCAN": 30.1, "PBEsol": 28.1, "LDA": 31.6, "HSE06": 33.0}, {"member": "n = 1 (Zr16Hf15BaO63)", "note": "Not every route had a reversed state to search towards.", "r²SCAN+rVV10": 29.5, "r²SCAN": 29.7, "PBEsol": 28.1, "LDA": 30.7, "HSE06": 31.6}, {"member": "n = 2 (Hf15Zr15Ba2O62)", "note": "Not every route had a reversed state to search towards. Its own record lists a doubt. In PET-MAD the free path passes through a structure 38 meV per formula unit below both polar states. The barrier that is given counts from the start, and the climb out of that structure is larger.", "r²SCAN+rVV10": 10.8, "r²SCAN": 11.8, "PBEsol": 11.3, "LDA": 11.8, "HSE06": 13.9}], "agreement": {"margin": 2.0, "all methods": {"on_each_member's_sign": {"agree": 3, "disagree": 0}, "on_each_pair's_order": {"agree": 2, "disagree": 0, "too_close_to_tell": 1}}, "r²SCAN against r²SCAN+rVV10": {"on_each_member's_sign": {"agree": 3, "disagree": 0}, "on_each_pair's_order": {"agree": 2, "disagree": 0, "too_close_to_tell": 1}, "mean_difference": 0.3, "mean_absolute_difference_as_percent_of_the_mean_size": 2.1, "mean_absolute_difference_in_changes_between_members_as_percent_of_their_mean_size": 6.6}, "PBEsol against r²SCAN+rVV10": {"on_each_member's_sign": {"agree": 3, "disagree": 0}, "on_each_pair's_order": {"agree": 2, "disagree": 0, "too_close_to_tell": 1}, "mean_difference": -1.07, "mean_absolute_difference_as_percent_of_the_mean_size": 5.9, "mean_absolute_difference_in_changes_between_members_as_percent_of_their_mean_size": 14.3}, "LDA against r²SCAN+rVV10": {"on_each_member's_sign": {"agree": 3, "disagree": 0}, "on_each_pair's_order": {"agree": 2, "disagree": 0, "too_close_to_tell": 1}, "mean_difference": 1.13, "mean_absolute_difference_as_percent_of_the_mean_size": 4.8, "mean_absolute_difference_in_changes_between_members_as_percent_of_their_mean_size": 1.0}, "HSE06 against r²SCAN+rVV10": {"on_each_member's_sign": {"agree": 3, "disagree": 0}, "on_each_pair's_order": {"agree": 2, "disagree": 0, "too_close_to_tell": 1}, "mean_difference": 2.6, "mean_absolute_difference_as_percent_of_the_mean_size": 11.0, "mean_absolute_difference_in_changes_between_members_as_percent_of_their_mean_size": 5.1}}}, {"quantity": "the polarisation that reverses across the cation planes, in μC/cm²", "methods_and_checks": ["DFT, from structures that the learned potential PET-MAD proposed. Each semilocal functional has its own relaxations, and any other method is a single point on those of r²SCAN+rVV10. A film is a bulk cell, strained from its own composition's stress-free polar phase. The nearest checks against measurements follow, for r²SCAN+rVV10. The polarisation by the tetragonal route, against spontaneous ones inferred from Y-doped HfO2 films: 12% off on 3 values (mark 20%). This met our marks. That polarisation, against √3 times the remanent one of (111) HfO2 films with Ce, Y or Zr: 2.1 times as large on 5 values (mark 20%); the changes are 46% off; 2 of 2 go the right way. This missed our marks. A remanent value counts only the part of a film that is polar and switches."], "members": [{"member": "n = 0 (Hf16Zr16O64)", "r²SCAN+rVV10": 65.6, "r²SCAN": 66.6, "PBEsol": 65.7, "LDA": 66.3}, {"member": "n = 1 (Zr16Hf15BaO63)", "r²SCAN+rVV10": 62.1, "r²SCAN": 63.2, "PBEsol": 62.5, "LDA": 63.2}, {"member": "n = 2 (Hf15Zr15Ba2O62)", "r²SCAN+rVV10": 57.7, "r²SCAN": 59.2, "PBEsol": 58.6, "LDA": 58.9}], "agreement": {"margin": 0.3, "all methods": {"on_each_member's_sign": {"agree": 3, "disagree": 0}, "on_each_pair's_order": {"agree": 3, "disagree": 0}}, "r²SCAN against r²SCAN+rVV10": {"on_each_member's_sign": {"agree": 3, "disagree": 0}, "on_each_pair's_order": {"agree": 3, "disagree": 0}, "mean_difference": 1.2, "mean_absolute_difference_as_percent_of_the_mean_size": 1.9, "mean_absolute_difference_in_changes_between_members_as_percent_of_their_mean_size": 6.3}, "PBEsol against r²SCAN+rVV10": {"on_each_member's_sign": {"agree": 3, "disagree": 0}, "on_each_pair's_order": {"agree": 3, "disagree": 0}, "mean_difference": 0.467, "mean_absolute_difference_as_percent_of_the_mean_size": 0.8, "mean_absolute_difference_in_changes_between_members_as_percent_of_their_mean_size": 10.1}, "LDA against r²SCAN+rVV10": {"on_each_member's_sign": {"agree": 3, "disagree": 0}, "on_each_pair's_order": {"agree": 3, "disagree": 0}, "mean_difference": 1.0, "mean_absolute_difference_as_percent_of_the_mean_size": 1.6, "mean_absolute_difference_in_changes_between_members_as_percent_of_their_mean_size": 6.3}}}]}